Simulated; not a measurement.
{"formula": "Bi3SiS6", "space_group": "Cmc2_1", "property": "band gap", "method": {"name": "HSE06, without phonons or spin–orbit coupling, but for the values that name the coupling", "program": "dft", "known_error": "In our tests HSE06 closed several narrow gaps, of up to 0.3 eV, and an optical one of 0.75 eV. A zero can also be false where the real crystal has a lower symmetry."}, "notes": ["The calculation keeps the crystal's symmetry, so it could miss a gap that needs orbitals or charges to order, or atoms to pair."], "values": {"band_gap_eV": 0.0, "band_gap_with_spin_orbit_eV": 0.0}, "structure": {"cell": {"a": 10.845, "b": 13.661, "c": 6.671}, "sites": [["Bi", "4a", 0, 0.0974, 0], ["Bi", "8b", 0.1875, 0.3986, 0.0616], ["Si", "4a", 0, 0.3041, 0.6178], ["S", "4a", 0, 0.2829, 0.3063], ["S", "4a", 0, 0.4528, 0.7253], ["S", "8b", 0.1602, 0.2424, 0.7597], ["S", "8b", 0.1607, 0.0199, 0.2893]], "relaxed_in": "r²SCAN+rVV10", "starting_structure": "a calculated one from the Alexandria database"}, "ground_state": {"method": "r²SCAN+rVV10", "program": "dft", "energy_above_hull_meV_per_atom": 99, "band_gap_eV": 0.0, "band_gap_with_spin_orbit_eV": 0.0, "magnetic_order": "none"}, "notes_on_the_results": {"notes": ["When HSE06 is made self-consistent with spin–orbit coupling, there is still no gap.", "The remaining notes are on the crystal's structure and ground state.", "Spin–orbit coupling takes the ground state's density of states at the Fermi level from 0.47 to 0.30 per eV per atom."]}, "run_times": {"this_property": ["HSE06 single point with band energies (20 atoms, 36 k-points, bands at 8 k-points): 2.0 min on 32 vCPUs (AMD EPYC).", "r²SCAN+SOC single point with band energies (20 atoms, 54 k-points, with a search for the band edges over many further k-points): 2.1 min on 16 vCPUs (AMD EPYC).", "HSE06+SOC single point with band energies (20 atoms, 36 k-points, bands at 2 k-points): 45 min on 16 vCPUs (AMD EPYC).", "r²SCAN single point (20 atoms, 24 k-points): 19 s on 4 vCPUs (AMD EPYC).", "r²SCAN single point (20 atoms, 192 k-points): 20 s on 16 vCPUs (AMD EPYC).", "r²SCAN single point with band energies (20 atoms, 90 k-points, bands at 88 k-points): 30 s on 16 vCPUs (AMD EPYC).", "Together these used 14 vCPU-hours."]}}